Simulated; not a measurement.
{"formula": "Pt2Ge5", "space_group": "C2/c", "property": "plasma frequency and Fermi velocity", "method": {"name": "r²SCAN", "program": "The DFT code and BoltzTraP2 26.3.1", "known_error": "In our tests on 28 metals, its plasma frequencies missed the measured ones by 13% in the median and were mostly too high, most of all in the magnets Fe and FeSn, at 1.7 and 2.6 times the measured."}, "notes": ["BoltzTraP2 interpolated the bands from 1738 irreducible k-points. The sums over the Fermi surface are at 300 K, without spin–orbit coupling. The plasma frequency is Drude's, unscreened. All electrons are taken to have one mean free path λ, which isn't calculated. Correlations that make electrons heavier are left out."], "values": {"plasma_frequency_eV": 3.4, "rms_fermi_velocity_1e5_m_per_s": 5.98, "resistivity_times_mean_free_path_1e-16_ohm_m2": 27.9, "lowest_plasma_frequency_eV": 2.23, "highest_plasma_frequency_eV": 4.19, "resistivity_times_mean_free_path_along_best_axis_1e-16_ohm_m2": 19.4, "resistivity_times_mean_free_path_along_worst_axis_1e-16_ohm_m2": 55.0}, "structure": {"cell": {"a": 13.409, "b": 6.274, "c": 6.225, "beta": 108.28}, "sites": [["Pt", "8f", 0.1177, 0.2447, 0.1069], ["Ge", "4e", 0, 0.9496, 0.25], ["Ge", "8f", 0.0876, 0.3796, 0.4685], ["Ge", "8f", 0.1961, 0.1247, 0.7708]], "relaxed_in": "r²SCAN", "starting_structure": "a calculated one from the Alexandria database"}, "ground_state": {"method": "r²SCAN", "program": "dft", "energy_above_hull_meV_per_atom": 113, "magnetic_order": "none"}, "notes_on_the_results": {"notes": ["The plasma frequency is 4.19 eV at 8° from a, 3.47 at 8° from the normal to the ab plane and 2.23 along b, with a root mean square of 3.40. On their own k-mesh, these sums have 0.22 states per eV and atom at the Fermi level.", "The resistivity times λ is 19.4 × 10⁻¹⁶ Ω m² at 12° from a, 26.6 at 12° from the normal to the ab plane and 55.0 along b, with a harmonic mean of 27.9."]}, "run_times": {"this_property": ["r²SCAN single point with band energies, 8 runs (14 atoms, 192 k-points): from 14 s (bands at 85 k-points) to 66 s (bands at 869 k-points) on 16 vCPUs (AMD EPYC), summing to 4.8 min.", "BoltzTraP2, band interpolation and Boltzmann transport, 4 runs (14 atoms, 5 bands): from 5 s (85 irreducible k-points) to 21 s (1,738 irreducible k-points) on 4 vCPUs (AMD EPYC), summing to 40 s.", "Together these used 79 vCPU-minutes."]}}